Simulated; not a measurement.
{"formula": "BaF2", "space_group": "Pnma", "property": "vacancy", "of": {"defect": "F vacancy", "site": ["F", "4c", 0.4699, 0.25, 0.8305], "charge": 0}, "method": {"name": "r²SCAN supercell, relaxed in a fixed cell", "program": "dft", "known_error": "In 25 pure metals the vacancy's energy was 0.3 eV from the measured one on average and up to 1.1 eV off, and five vacancies other than O's in compounds with a gap were 0.2 to 1.1 eV too low; no alloy or metallic compound was checked, and of magnetic compounds only two oxides, whose O vacancies were 0.3 and 0.9 eV too high."}, "notes": ["It is in a supercell of 72 atoms that repeats every 10.4 Å.", "In the compound the chemical potential of F is at most its element's, and wherever it is lower, the vacancy costs less by as much.", "Only the neutral defect was calculated, though in a crystal with a gap a charged one may cost less.", "An element's sites are numbered in the order in which the structure lists them.", "The remaining notes are on the crystal's structure and ground state.", "A real form can lie above another if it is made at high pressure or temperature. DFT can also misrank two forms, as r²SCAN puts rutile above anatase, and hcp Co above bcc.", "The gap of a halide in r²SCAN is typically 25 to 35% too narrow, by our tests."], "values": {"formation_energy_with_its_atom_put_in_its_element_eV": 6.62, "the_same_with_no_atom_moved_eV": 6.66, "element_as": "F₂ molecules", "change_of_net_moment_muB": 1.0}, "structure": {"cell": {"a": 6.692, "b": 4.042, "c": 7.929}, "sites": [["Ba", "4c", 0.2492, 0.25, 0.1161], ["F", "4c", 0.3578, 0.25, 0.4308], ["F", "4c", 0.4699, 0.25, 0.8305]], "relaxed_in": "r²SCAN", "starting_structure": "a calculated one from the Materials Project"}, "ground_state": {"method": "r²SCAN", "program": "dft", "energy_above_hull_meV_per_atom": 20, "magnetic_order": "none"}, "notes_on_the_results": {"notes": ["Of the sites that DFT relaxed, the cheapest is F2.", "Relaxing moves the nearest atoms: 5 Ba by 0.05 Å outwards on average; 5 F by under 0.01 Å.", "The crystal's gap in r²SCAN is 7.75 eV, and the vacancy leaves 1.0 electrons in it, about 5.7 eV above the valence band, and 1.0 empty states in it, about 7.1 eV above the valence band.", "A learned potential (PET-OMat) gave DFT its first guesses. It also pushed the atoms around this vacancy to look for other minima, and the lowest that it reached in that way led DFT to the same energy as another starting structure. Also relaxed: F1, 0.12 eV higher (its largest move is F's 0.02 Å and its highest filled level lies about 5.8 eV above the valence band).", "The remaining notes are on the crystal's structure and ground state.", "The crystal lies 20 meV per atom above another structure of this formula, a measured one (COD 9009004) in space group Fm-3m."]}, "run_times": {"this_property": ["The learned potential PET-OMat, relaxations of a supercell with a vacancy (71 atoms, 2 defect positions): 37 s on 16 vCPUs (AMD EPYC).", "r²SCAN relaxation in a fixed cell, 7 runs (4 k-points): from 13 s (72 atoms, 4 steps) to 74 s (71 atoms, spin-polarised, 5 steps) on 16 vCPUs, summing to 4.4 min.", "r²SCAN single point, 10 runs (71 atoms, spin-polarised): from 23 s (4 k-points) to 93 s (16 k-points) on 16 vCPUs (Intel Xeon), summing to 7.9 min.", "r²SCAN single point, 2 runs (12 atoms): 9 s (24 k-points) and 16 s (96 k-points) on 4 vCPUs (Intel Xeon).", "Together these used 3.5 vCPU-hours.", "Its runs, timed or not, include those on the perfect crystal, but not any shared ones behind its element's energy."]}}